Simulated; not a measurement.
{"formula": "BaNbF7", "space_group": "P2_1/m", "property": "large polarons", "method": {"name": "r²SCAN, by Fröhlich's model and Feynman's solution of it, from the band masses, the Born charges and the vibrations at Γ", "program": "dft", "known_error": "In our tests on six simple semiconductors and halides, the electrons' coupling lay within 20% of the value that follows from measurements in five (listed by Devreese, arXiv:cond-mat/0004497) and was half of it in CuCl (whose measured phonon we took from memory), and holes, edges of d or f bands and compounds of Pb, Bi or Po weren't tested."}, "notes": ["Masses are in electron masses, at the polar phonons' energy from each band edge, and α is the Fröhlich coupling. The model leaves out short-range forces, which can trap a carrier whatever its α.", "Here k is in the reciprocal vectors of the cell that is given.", "The remaining notes are on the crystal's structure and ground state.", "The gap of a halide in r²SCAN is typically 25 to 35% too narrow, by our tests."], "caution": "Some of these results are doubtful; see the notes after them.", "values": {"electron_frohlich_coupling": null, "electron_polaron_binding_meV": null, "electron_polaron_mass_m_e": null, "hole_frohlich_coupling": 14.4, "hole_polaron_binding_meV": null, "hole_polaron_mass_m_e": null, "mean_longitudinal_polar_phonon_meV": 39}, "structure": {"cell": {"a": 4.989, "b": 7.508, "c": 7.003, "beta": 94.12}, "sites": [["Ba", "2e", 0.0343, 0.25, 0.313], ["Nb", "2e", 0.4566, 0.25, 0.7832], ["F", "2e", 0.1582, 0.25, 0.9426], ["F", "2e", 0.5787, 0.25, 0.5182], ["F", "2e", 0.6254, 0.25, 0.0447], ["F", "4f", 0.1967, 0.0797, 0.6466], ["F", "4f", 0.3336, 0.5364, 0.2112]], "relaxed_in": "r²SCAN", "starting_structure": "a guess, made by putting other elements into a known structure and scaling its cell"}, "ground_state": {"method": "r²SCAN", "program": "dft", "energy_above_hull_meV_per_atom": 8, "magnetic_order": "none"}, "notes_on_the_results": {"notes": ["ε∞ is 2.48 and ε₀ is 8.77, and 1/ε∞ − 1/ε₀, as a mean over directions, is 0.290. The longitudinal polar modes that screen most lie between 14 and 83 meV. One mean stands for them only roughly.", "Electrons, at the zone-boundary point k = (0, 0, 0.5): the conductivity mass is 8.2, and α uses ⟨√m⟩² = 11. Summed over the polar modes, α is 19.22, and with a mean phonon of 39 meV the length √(ħ/2mω) is 3.0 Å. The polaron is bound by 1630 meV, and its mass is 75000. With the band's anisotropy, the coupling is taken to add to the polaron's mass as α = 26.52 would in a round band. By direction and band, the masses run from about 3.5 to 37 or more, so one mass stands for them only roughly. The polaron's binding and mass are unsure, since so strongly coupled a carrier may well trap itself and hop, which a large polaron's model doesn't describe. None of these numbers for the electrons counts as a value, since in r²SCAN another valley at a point near k = (0.5, 0.28, −0.5), or a flat stretch of the band, lies within 0.05 eV of their edge, and the model leaves that out.", "Holes, at Γ: the conductivity mass is 5.8, and α uses ⟨√m⟩² = 6.3. Summed over the polar modes, α is 14.40, and with a mean phonon of 39 meV the length √(ħ/2mω) is 3.9 Å. The polaron is bound by 972 meV, and its mass is 5900. By direction and band, the masses run from about 3.5 to 11 or more, so one mass stands for them only roughly. The polaron's binding and mass count as no value, since so strongly coupled a carrier may well trap itself and hop, which a large polaron's model doesn't describe.", "The remaining notes are on the crystal's structure and ground state.", "The crystal lies 8 meV per atom above another structure of this formula, one built by analogy with a form of BaTaF₇, in space group Pa-3."]}, "run_times": {"this_property": ["r²SCAN DFPT Γ-point phonons, permittivity and Born charges with their ground state (18 atoms, 45 k-points, further k-points of its own for the field's response): 34 s on 16 vCPUs (AMD EPYC).", "r²SCAN single point with band energies, 2 runs (18 atoms, 45 k-points, bands at 105 k-points): 8 to 11 s each on 16 vCPUs (AMD EPYC).", "r²SCAN single point with band energies, 5 runs (18 atoms, 45 k-points): from 10 s (bands at 6 k-points) to 16 s (bands at 15 k-points) on 4 vCPUs (AMD EPYC), summing to 65 s.", "Together these used 18 vCPU-minutes."]}}